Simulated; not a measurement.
{"formula": "Sc3RhPdPtGa3", "space_group": "P-6", "property": "plasma frequency and Fermi velocity", "method": {"name": "r²SCAN", "program": "The DFT code and BoltzTraP2 26.3.1", "known_error": "In our tests on 28 metals, its plasma frequencies missed the measured ones by 13% in the median and were mostly too high, most of all in the magnets Fe and FeSn, at 1.7 and 2.6 times the measured."}, "notes": ["BoltzTraP2 interpolated the bands from 435 irreducible k-points. The sums over the Fermi surface are at 300 K, without spin–orbit coupling. The plasma frequency is Drude's, unscreened. All electrons are taken to have one mean free path λ, which isn't calculated. Correlations that make electrons heavier are left out."], "values": {"plasma_frequency_eV": 3.05, "rms_fermi_velocity_1e5_m_per_s": 2.94, "resistivity_times_mean_free_path_1e-16_ohm_m2": 18.1, "lowest_plasma_frequency_eV": 3.01, "highest_plasma_frequency_eV": 3.14, "resistivity_times_mean_free_path_along_best_axis_1e-16_ohm_m2": 15.3, "resistivity_times_mean_free_path_along_worst_axis_1e-16_ohm_m2": 20.0}, "structure": {"cell": {"a": 7.286, "c": 3.319}, "sites": [["Sc", "3j", 0.3921, 0.0036, 0], ["Rh", "1a", 0, 0, 0], ["Pd", "1d", "1/3", "2/3", 0.5], ["Pt", "1f", "2/3", "1/3", 0.5], ["Ga", "3k", 0.0025, 0.7278, 0.5]], "relaxed_in": "r²SCAN", "starting_structure": "a calculated one from the Open Quantum Materials Database"}, "ground_state": {"method": "r²SCAN", "program": "dft", "energy_above_hull_meV_per_atom": 10, "magnetic_order": "none"}, "notes_on_the_results": {"notes": ["The plasma frequency is 3.01 eV in the ab plane and 3.14 along c, with a root mean square of 3.05. On their own k-mesh, these sums have 0.70 states per eV and atom at the Fermi level.", "The resistivity times λ is 20.0 × 10⁻¹⁶ Ω m² in the ab plane and 15.3 along c, with a harmonic mean of 18.1."]}, "run_times": {"this_property": ["r²SCAN single point with band energies (9 atoms, 432 k-points, bands at 72 k-points): 28 s on 4 vCPUs (AMD EPYC).", "r²SCAN single point with band energies, 4 runs (9 atoms, 432 k-points): from 10 s (bands at 165 k-points) to 22 s (bands at 320 k-points) on 16 vCPUs (AMD EPYC), summing to 65 s.", "BoltzTraP2, band interpolation and Boltzmann transport, 3 runs (9 atoms, 6 bands): from 6 s (72 irreducible k-points) to 8 s (435 irreducible k-points) on 4 vCPUs, summing to 21 s.", "Together these used 21 vCPU-minutes."]}}